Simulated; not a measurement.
{"formula": "Li2PbPuS4", "space_group": "P2/m", "property": "refractive index and optical absorption", "method": {"name": "r²SCAN by independent particles, moved to HSE06's gap, without excitons, local fields, phonons or spin–orbit coupling", "program": "dft", "known_error": "In our test on PbTe, whose gap spin–orbit coupling nearly closes, this method falsely made it a solar cell of 28% efficiency."}, "notes": ["Spin–orbit coupling, which is left out, splits a partly filled f shell, and may change the gap and this spectrum markedly.", "The onsets share the error of HSE06's gap. We have no test on such magnets, and in our tests on four magnetic dioxides of actinides HSE06 missed the measured gap by 0.3 eV on average.", "The remaining notes are on the crystal's structure and ground state.", "A partly filled 5f shell has several states in r²SCAN, and a calculation can end in one that is up to 0.1 eV per atom above the lowest, with another gap and another ranking of the magnetic orders.", "r²SCAN puts the filled 5f levels of plutonium too high and the empty ones too low, so the real gap may be much wider than r²SCAN's.", "The ground state's two gaps alone don't show whether spin–orbit coupling has inverted the bands.", "With spin–orbit coupling a gap in r²SCAN is usually too narrow, unless the bands are inverted, so it needn't be nearer the real one than the gap without.", "r²SCAN can choose the wrong magnetic order, or give one to a crystal that really has none."], "caution": "Some of these results are doubtful; see the notes after them.", "structure": {"cell": {"a": 6.595, "b": 3.996, "c": 7.099, "beta": 111.05}, "sites": [["Li", "1a", 0, 0, 0], ["Li", "1f", 0, 0.5, 0.5], ["Pb", "1e", 0.5, 0.5, 0], ["Pu", "1g", 0.5, 0, 0.5], ["S", "2m", 0.2462, 0, 0.7172], ["S", "2n", 0.2469, 0.5, 0.263]], "relaxed_in": "r²SCAN", "starting_structure": "a calculated one from the Alexandria database"}, "values": {"refractive_index_at_long_wavelengths": 2.87, "electronic_permittivity": 8.26, "refractive_index_at_589_nm": 2.78, "refractive_index_at_589_nm_by_polarisation": {"at 54° from c": 2.59, "along b": 2.84, "at 33° from a": 2.91}, "birefringence_at_long_wavelengths": 0.431, "birefringence_at_589_nm": 0.319, "abbe_number": null, "onset_of_direct_absorption_at_1_per_μm_eV": 0.86, "onset_above_band_gap_eV": 0.18, "onset_of_direct_absorption_at_10_per_μm_eV": 2.77, "direct_absorption_at_589_nm_per_μm": 6.9, "efficiency_of_an_ideal_solar_cell_0.5_μm_thick_by_direct_absorption_percent": 19.1}, "ground_state": {"method": "r²SCAN", "program": "dft", "energy_above_hull_meV_per_atom": 42, "magnetic_order": "antiferromagnetic"}, "notes_on_the_results": {"notes": ["Spin–orbit coupling takes much of r²SCAN's gap, so this spectrum, which lacks it, may be far from the real one.", "Every transition is moved up by 0.49 eV, which makes the least direct gap 0.86 eV, as in HSE06. The band gap in HSE06 is 0.68 eV, and without phonons nothing is absorbed between the two.", "The transition across r²SCAN's least direct gap is weak: its Kane energy 2|p|²/m is 0.02 eV, as a mean over polarisations. No transition at that point up to 3.0 eV higher has a mean Kane energy of 1 eV.", "The polarisations' onsets lie close together: their spread, from where one reaches 1 per μm to where all do, is 0.01 eV.", "Up to 8 eV, the mean ε₂, smoothed by 0.1 eV, has peaks of 2.8 at 1.3 eV and 12 at 5.4 eV.", "Light of 589 nm lies above the direct gap, so the index there is the real part of a complex one, which we haven't tested and which can change fast with the wavelength. The mean index rises by 0.0469 from 656 to 486 nm, for an Abbe number of 38.1, which doesn't count, since the crystal absorbs at or near those wavelengths.", "Sunlight (AM1.5G) offers 61.1 mA/cm² above the band gap of 0.68 eV, of which a film 500 nm thick on a mirror, with no reflection at its front, absorbs 51.9 by direct transitions. With only the radiative loss of a perfect absorber with that gap, a film's efficiency would be 19.1%. That is as uncertain as the absorption near the edge.", "The shift exceeds the gap that it corrects, so the strength of the absorption near the edge is uncertain. Where that absorption is strong, the index is uncertain too, even at long wavelengths. In a magnet one shift for all transitions is crude, and those within an ion's own shell, which colour many such crystals, are missing. With Pb and Pu, spin–orbit coupling could lower the edge by anything from almost nothing to about 1.2 eV, and no value from this spectrum is corrected for that. If p, d or f levels of Pb and Pu form a band edge, spin–orbit coupling mixes them, which can brighten a weak or forbidden transition, though not one that parity forbids. r²SCAN misplaces the f levels of Pu, so the transitions from or to them are unreliable.", "The remaining notes are on the crystal's structure and ground state.", "The ground state's moments on plutonium are the spins alone, without the orbital moments that spin–orbit coupling brings. The real moments on plutonium, and their order, may be quite different, or they may vanish."]}, "run_times": {"this_property": ["HSE06 single point with band energies, 4 runs (16 atoms, 3×3×3 k-mesh, spin-polarised): from 7.3 min to 22 min (both of those: bands at 7 k-points) on 16 vCPUs (Intel Xeon), summing to 52 min.", "PBEsol+U single point, 2 runs (16 atoms, 8 k-points, spin-polarised): 14 to 45 s each on 4 vCPUs (Intel Xeon).", "PBEsol+U search for the lowest filling of the orbitals (16 atoms, 8 k-points, spin-polarised, light settings): 3.8 min on 4 vCPUs (Intel Xeon).", "HSE06 single point with band energies, with its SCF unconverged (16 atoms, 3×3×3 k-mesh, bands at 7 k-points, spin-polarised): 2.1 min on 16 vCPUs (Intel Xeon).", "r²SCAN single point with independent-particle optics, 2 runs (16 atoms, 5×5×5 k-mesh, spin-polarised): 90 s (1 k-point for the optics, 44 empty bands) and 9.2 min (90 empty bands, k·p interpolation between the k-points) on 16 vCPUs (Intel Xeon).", "Together these used 17 vCPU-hours."]}}